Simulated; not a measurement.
{"formula": "Y2WO6", "space_group": "P2_12_12_1", "property": "surface energy and band edges", "of": {"face": "(0 0 1)", "termination": "O, with O at 0.59 Å beneath it as cut"}, "method": {"name": "r²SCAN on a slab, with HSE06 for the band edges that are marked so", "program": "dft", "known_error": "In our tests on ten faces, ionisation energies were on average 0.4 eV off in HSE06 and 0.8 in r²SCAN, and up to 1.1 and 1.7 too low (MgO), and seven faces' affinities 0.3 and 0.4 eV off on average, and up to 0.9 and 1.2; the surface energy is untested."}, "notes": ["The band edges are the crystal's own, and leave out the face's states in the gap.", "The cut isn't flat, but goes round some atoms.", "The cut breaks 8.5 Y–O (2.31 to 2.34 Å) and 4.2 W–O (1.85 Å) bonds per nm², for the two new faces together.", "The slab is bare and stoichiometric. A learned potential (PET-OMat) chose its cut and starting positions, from which r²SCAN relaxed it, with its middle held. A reconstruction may have been missed.", "The values leave out spin–orbit coupling.", "The remaining notes are on the crystal's structure and ground state.", "A real form can lie above another if it is made at high pressure or temperature. DFT can also misrank two forms, as r²SCAN puts rutile above anatase, and hcp Co above bcc.", "In a wide-gap oxide of Ti, V, Nb, Ta, Mo or W, the gap in r²SCAN is typically 0 to 15% below the measured edge of absorption, by our tests."], "caution": "Some of these results are doubtful; see the notes after them.", "values": {"surface_energy_J_per_m2": 1.26, "ionisation_energy_eV": 8.12, "electron_affinity_eV": 4.21, "ionisation_energy_hse06_eV": 8.91, "electron_affinity_hse06_eV": 3.9, "gap_at_face_eV": 3.37, "filled_surface_states_above_valence_top_eV": 0.54, "tensile_surface_stress_averaged_over_directions_N_per_m": 0.2, "outer_atoms_move_out_from_slab_middle_A": {"O": 0.48}}, "structure": {"cell": {"a": 5.22, "b": 9.049, "c": 9.905}, "sites": [["Y", "4a", 0.0196, 0.103, 0.4656], ["Y", "4a", 0.0369, 0.2195, 0.8719], ["W", "4a", 0.0392, 0.495, 0.3471], ["O", "4a", 0.0827, 0.8439, 0.0307], ["O", "4a", 0.1749, 0.9528, 0.2965], ["O", "4a", 0.1831, 0.6374, 0.8194], ["O", "4a", 0.1932, 0.6392, 0.2365], ["O", "4a", 0.2307, 0.1129, 0.0679], ["O", "4a", 0.2525, 0.4102, 0.9936]], "relaxed_in": "r²SCAN", "starting_structure": "a measured one from the Crystallography Open Database", "slab": {"atoms": 108, "thickness_A": 29.7, "surface_cell": {"a": 5.22, "b": 9.05, "gamma": 90.0}}}, "ground_state": {"method": "r²SCAN", "program": "dft", "energy_above_hull_meV_per_atom": 16, "magnetic_order": "none"}, "notes_on_the_results": {"notes": ["Relaxing moves O atoms by up to 1.5 Å, so the values are of a face that has rearranged, and may no longer end as it was cut.", "The remaining notes are on the crystal's structure and ground state.", "The crystal lies 16 meV per atom above another structure of this formula, one from the Materials Project in space group P2/c."]}, "run_times": {"this_property": ["The learned potential PET-OMat, first guess at the structure, which DFT may not use (36 atoms): 12 s on 4 vCPUs (AMD EPYC).", "The learned potential PET-OMat, screening and relaxations of candidate slabs, 5 runs: from 2.8 min (at most 128 atoms, 1 face) to 15 min (at most 128 atoms, 11 faces) on 16 vCPUs (AMD EPYC), summing to 29 min.", "r²SCAN relaxation in a fixed cell, 8 runs (8 k-points, cell with vacuum): from 42 s (72 atoms, 7 steps) to 1.7 min (108 atoms, 11 steps) on 16 vCPUs (AMD EPYC), summing to 8.9 min.", "r²SCAN single point, 12 runs (cell with vacuum): from 13 s (72 atoms, 3 k-points) to 59 s (108 atoms, 12 k-points) on 16 vCPUs (AMD EPYC), summing to 6.9 min.", "r²SCAN single point, 3 runs (36 atoms): from 29 s (36 k-points) to 41 s (32 k-points) on 4 vCPUs (AMD EPYC), summing to 1.9 min.", "r²SCAN single point with band energies, 4 runs (108 atoms, bands at 18 k-points, cell with vacuum): from 2.2 min (12 k-points) to 2.4 min (8 k-points) on 16 vCPUs (AMD EPYC), summing to 9.1 min.", "r²SCAN single point with band energies, 2 runs (36 atoms, bands at 1 k-point): 19 s (16 k-points) and 21 s (12 k-points) on 4 vCPUs (AMD EPYC).", "HSE06 single point with band energies (36 atoms, 12 k-points, bands at 3 k-points): 68 s on 16 vCPUs (AMD EPYC).", "HSE06 single point, 4 runs (72 atoms, cell with vacuum): from 86 s (3 k-points) to 2.3 min (6 k-points) on 16 vCPUs (AMD EPYC), summing to 7.5 min.", "Together these used 17 vCPU-hours.", "These runs were for 4 cuts of its faces together."]}}